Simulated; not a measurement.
{"formula": "PdP2O6", "space_group": "Pmna", "property": "lattice thermal conductivity", "of": {"temperature_K": 300}, "method": {"name": "the phonons' Boltzmann equation with three-phonon, four-phonon and isotope scattering, and wave-like tunnelling between branches, on forces from r²SCAN", "program": "The DFT code, phono3py 4.13 and FourPhonon 1.3, with our own scripts for the force constants", "known_error": "In our test of r²SCAN near 300 K on 44 crystals that are bonded in three dimensions, it lay typically 13% above single crystals' measured values and 50% above polycrystals', and one in ten was off by a factor of 2."}, "notes": ["The crystal is taken as perfectly ordered, and any mixing of its elements on one kind of site, as in a solid solution, would usually lower the conductivity, and greatly if their masses differ widely.", "The conductivity is a mean over directions, for the perfect lattice as it is at 0 K, whether or not that survives to this temperature.", "The force constants were fitted to the forces in 78 randomly displaced supercells, with Born charges found by perturbation theory with r²SCAN.", "The strongest bonds set the cubic forces' share, which says little of a loosely held atom.", "The carriers' medians are weighted by the heat that each mode carries, and that of the free path needn't be the product of the other two. These medians follow whichever modes still carry the heat, so more scattering can raise them.", "Branches are counted from the lowest at each wavevector.", "The phonons' mesh has 363 wavevectors, and a listed mode's share of the heat is that of all its equivalent wavevectors together. The modes nearest Γ also stand for the longer waves that the mesh misses, so their shares, and those of the lowest frequencies, depend on the mesh. The four-phonon rates are sampled at random, so the lifetime and share of a mode that is scattered mostly that way can be far off.", "Tunnelling between branches is in the conductivity, and is left out of the shares of the heat and of the medians.", "The grains' walls are taken to scatter every phonon. The values by axis within one grain have the bulk crystal's tunnelling.", "An element's sites are numbered in the order in which the structure lists them.", "Wavevectors q are in the reciprocal axes of the conventional cell.", "The remaining notes are on the crystal's structure and ground state.", "In our tests on compounds of Rh, Ir, Pd, Pt or Au with oxygen or a halogen, the gap in r²SCAN was typically 30 to 50% narrower than HSE06's, which may itself be too wide."], "caution": "Some of these results are doubtful; see the notes after them.", "structure": {"cell": {"a": 12.493, "b": 4.583, "c": 4.271}, "sites": [["Pd", "2a", 0, 0, 0], ["P", "4f", 0.1722, 0.5, 0], ["O", "4g", 0.25, 0.3523, 0.25], ["O", "8i", 0.1135, 0.2642, 0.8287]], "relaxed_in": "r²SCAN", "starting_structure": "a measured one from the Crystallography Open Database"}, "values": {"conductivity_W_per_m_K": 15, "conductivity_by_axis_W_per_m_K": {"a": 11, "b": 22, "c": 13}, "isotopically_pure_conductivity_W_per_m_K": 16, "conductivity_in_100_nm_grains_W_per_m_K": 9.3, "conductivity_by_axis_within_one_100_nm_grain_W_per_m_K": {"a": 6.9, "b": 13, "c": 7.7}, "frequency_below_which_heat_is_carried_in_100_nm_grains_cm-1": {"50%": 93, "90%": 222}, "percent_of_heat_by_the_lowest_three_branches_in_100_nm_grains": 40, "lattice_thermal_diffusivity_mm2_per_s": 8.1, "isochoric_heat_capacity_MJ_per_m3_K": 1.89, "heat_carriers": {"median_free_path_nm": 52, "median_speed_km_per_s": 2.8, "median_lifetime_ps": 18, "percent_of_heat_capacity_that_carries_half_the_heat": 2.9}, "frequency_below_which_heat_is_carried_cm-1": {"50%": 72, "90%": 191}, "percent_of_heat_by_frequency_cm-1": {"0 to 25": 7, "25 to 50": 21, "50 to 75": 24, "75 to 100": 15, "100 to 125": 10, "125 to 150": 6, "150 to 175": 4, "175 to 200": 3, "200 to 225": 3, "225 to 250": 1, "over 250": 5}, "percent_of_heat_by_branch": {"1": 18, "2": 20, "3": 15, "4": 10, "5": 7, "6": 3, "7 to 54": 27}, "modes_that_carry_the_most_heat": [{"branch": 3, "at": "q = (0, 1/11, 0)", "equivalent_wavevectors": 2, "frequency_cm-1": 29, "speed_km_per_s": 4.3, "lifetime_ps": 140, "percent_of_heat": 2.5}, {"branch": 2, "at": "q = (0, 1/11, 1/11)", "equivalent_wavevectors": 4, "frequency_cm-1": 31, "speed_km_per_s": 3.2, "lifetime_ps": 110, "percent_of_heat": 2.1}, {"branch": 4, "at": "q = (1/3, 0, 1/11)", "equivalent_wavevectors": 4, "frequency_cm-1": 61, "speed_km_per_s": 5.5, "lifetime_ps": 31, "percent_of_heat": 2.0}, {"branch": 4, "at": "q = (1/3, 0, 0)", "equivalent_wavevectors": 2, "frequency_cm-1": 60, "speed_km_per_s": 6.6, "lifetime_ps": 28, "percent_of_heat": 1.8}, {"branch": 2, "at": "q = (1/3, 1/11, 1/11)", "equivalent_wavevectors": 8, "frequency_cm-1": 38, "speed_km_per_s": 3.0, "lifetime_ps": 50, "percent_of_heat": 1.7}, {"branch": 1, "at": "q = (1/3, 1/11, 1/11)", "equivalent_wavevectors": 8, "frequency_cm-1": 35, "speed_km_per_s": 2.8, "lifetime_ps": 54, "percent_of_heat": 1.6}, {"branch": 2, "at": "q = (0, 0, 1/11)", "equivalent_wavevectors": 2, "frequency_cm-1": 15, "speed_km_per_s": 2.1, "lifetime_ps": 340, "percent_of_heat": 1.6}, {"branch": 3, "at": "q = (0, 1/11, 1/11)", "equivalent_wavevectors": 4, "frequency_cm-1": 34, "speed_km_per_s": 3.4, "lifetime_ps": 71, "percent_of_heat": 1.5}], "heat_capacity_weighted_anharmonic_linewidth_percent_of_frequency": 1.0, "cubic_forces_at_classical_thermal_displacements_percent_of_harmonic": 13, "four_phonon_percent_of_heat_carrying_phonons_scattering": 15, "tunnelling_percent_of_conductivity": 2}, "ground_state": {"method": "r²SCAN", "program": "dft", "energy_above_hull_meV_per_atom": 0, "magnetic_order": "none"}, "notes_on_the_results": {"notes": ["The conductivity would be 21% higher without four-phonon scattering, and 2% lower in the relaxation-time approximation.", "Our own correction for the longest sound waves, which phono3py's mesh samples poorly, gives 9% of the conductivity.", "By the fitted force constants, the lowest optical mode at Γ is 49 cm⁻¹, moving the atoms mostly along c, with 59% of its kinetic energy on O (30% on O1 and 29% on O2) and 41% on P; and the lowest mode of the waves that double the cell, at q = (1/2, 0, 0), is 20 cm⁻¹, moving the atoms mostly along c, with 43% of its kinetic energy on O (28% on O2 and 16% on O1), 29% on Pd and 28% on P. Under 40 cm⁻¹ the fit can be off by tens of cm⁻¹, and can hide a weak instability.", "In its harmonic spectrum, by frozen waves, a mode at Γ or on the zone's boundary is too soft, beside the calculation's noise, to be sure of its frequency or that it's real."]}, "run_times": {"this_property": ["Drawing of randomly displaced supercells: 3 s on 4 vCPUs (AMD EPYC).", "r²SCAN single point, 54 runs: from 8 s (90 atoms, 3 k-points) to 20 s (90 atoms, 2×2×2 k-mesh) on 16 vCPUs (AMD EPYC), summing to 11 min.", "r²SCAN single point, 28 runs: from 16 s (54 atoms, 4 k-points) to 27 s (90 atoms, 2 k-points) on 4 vCPUs (AMD EPYC), summing to 9.5 min.", "r²SCAN DFPT permittivity and Born charges with their ground state (18 atoms, 72 k-points, further k-points of its own for the field's response): 15 s on 16 vCPUs (AMD EPYC).", "phono3py and FourPhonon, phonon Boltzmann transport with three-phonon scattering and randomly sampled four-phonon processes, after a fit of force constants to given forces (18 atoms, 363 three-phonon q-points): 3.6 min on 16 vCPUs (AMD EPYC).", "Together these used 4.5 vCPU-hours."]}}